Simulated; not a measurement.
{"formula": "Zr3TiO8", "space_group": "I-42m", "property": "point defect", "of": {"defect": "interstitial Zr"}, "method": {"name": "r²SCAN supercell at one k-point, searched from several starting structures in PBEsol, corrected for its size, and set against HSE06's band edges", "program": "VASP 6.6.1, with our DFT code for the band edges and the permittivity, and pydefect 0.10.1 for the correction", "known_error": "This sort of defect wasn't checked systematically, but donors' levels deeper than 0.1 eV were 0.4 eV from measured ones on average, and anion vacancies' 0.6 eV; formation energies were 0.5 eV off for Schottky and Frenkel pairs, nearly all in halides, and a like calculation of neutral oxygen vacancies was 0.8 eV off."}, "notes": ["Charges from +4 to +2 were calculated, in a supercell of 60 atoms whose images lie 9.5 Å apart. There, at one mean-value k-point, away from Γ, VASP relaxed eight defect structures with PBEsol, and then, with r²SCAN, the best at each charge that the defect held. A relaxation stops, often at its first step in the second functional, once it is predicted to gain under 4 meV more in the first or 8 meV in the second, and that gain is counted. One that runs out of steps may have up to 50 meV left. The size correction (after Kumagai and Oba) uses a static permittivity of 18 to 49 by axis.", "Where Zr has a partly filled d or f shell, its levels are less sure, since r²SCAN misplaces such a shell.", "The remaining notes are on the crystal's structure and ground state.", "In a wide-gap oxide of Ti, V, Nb, Ta, Mo or W, the gap in r²SCAN is typically 0 to 15% below the measured edge of absorption, by our tests."], "caution": "Some of these results are doubtful; see the notes after them.", "values": {"host_band_gap_eV": 5.13, "stable_charges": [4, 3, 2, 1], "further_charges_may_be_stable": true, "transition_levels": [{"charges": "+4/+3", "above_valence_band_eV": 3.77, "below_conduction_band_eV": 1.36}, {"charges": "+3/+2", "above_valence_band_eV": 4.32, "below_conduction_band_eV": 0.81}, {"charges": "+2/+1", "above_valence_band_eV": null, "below_conduction_band_eV": null}], "formation_energy_with_fermi_level_at_valence_band_top_eV": {"+4": -10.68, "+3": -6.91, "+2": -2.59, "+1": null}, "formation_energy_with_fermi_level_in_mid_gap_eV": -0.43, "growth_for_these_energies": {"favours_the_defect": "most", "chemical_potentials_from_elements_at_0_K_eV": {"Zr": -3.22}, "in_equilibrium_with": ["the phases into which the crystal would decompose, in its place", "solid ZrO₂ from the Materials Project", "solid Ti₅O₉"]}, "opposite_growth": {"chemical_potentials_from_elements_at_0_K_eV": {"Zr": -9.03}, "in_equilibrium_with": ["the phases into which the crystal would decompose, in its place", "O₂ gas at 1000 K and 1 bar", "solid TiO₂ from the Materials Project"], "adds_to_formation_energy_eV": 5.8}, "unpaired_electrons": {"+4": 0, "+3": 1, "+2": 0}, "capture_of_a_carrier": {"charge_before": 3, "captures": "hole", "zero_phonon_line_eV": 3.77, "relaxation_energy_eV": 0.79, "mean_phonon_energy_meV": 73, "huang_rhys_factor": 10.8, "classical_barrier_to_nonradiative_capture_eV": 2.82, "emission_peak_if_radiative_eV": 2.98, "emission_width_at_300_K_eV": 0.6}}, "structure": {"cell": {"a": 5.041, "c": 10.462}, "sites": [["Zr", "2a", 0, 0, 0], ["Zr", "4d", 0, 0.5, 0.25], ["Ti", "2b", 0, 0, 0.5], ["O", "8i", 0.2073, 0.2073, 0.1572], ["O", "8i", 0.2222, 0.2222, 0.4085]], "relaxed_in": "r²SCAN", "starting_structure": "a calculated one from the Materials Project"}, "ground_state": {"method": "r²SCAN", "program": "our DFT code", "energy_above_hull_meV_per_atom": 22, "magnetic_order": "none"}, "notes_on_the_results": {"notes": ["Aligned by the mean electrostatic potential, HSE06's valence-band top lies 0.69 eV below r²SCAN's, and its conduction-band bottom 0.59 eV above r²SCAN's, whose gap is 3.85 eV with the supercell's settings. Unless it is said below, a deep level stays put while those edges move, so its depth changes by that edge's shift.", "The level (+2/+1) isn't settled: at a charge of +1, its electron might trap itself in so polar a crystal, and no distortion that would trap it was calculated. It isn't known whether the defect can turn negative.", "At a charge of +4, it has 8 O at 1.98 to 2.32 Å, and one Ti atom has moved 1.7 Å away from it. At a charge of +3, with one unpaired electron and 76% of the atoms' spin on one Ti, it has 8 O at 1.99 to 2.33 Å, and one Ti atom has moved 1.7 Å away from it. At a charge of +2, it has 8 O at 2.15 to 2.32 Å.", "These energies put the crystal 22 meV per atom above its competing phases of other formulas, which is within the functional's error, so it is taken as level with them, which narrows the chemical potentials' range or fixes them. From its element at 0 K, whatever else that would form, it costs 3.22 eV less.", "At a charge of +3 the defect can capture a hole from the valence-band top, which frees 3.77 eV. The atoms then move, by 1.5 amu^½ Å in mass-weighted distance, and give 0.79 eV to phonons, so the emission peaks at 2.98 eV. Of that relaxation, 0.28 eV is the correction for the cell's size, mostly for the ions' polarisation beyond it. The motion and its forces are only those within the cell. By the forces that set off that motion, the phonons' mean energy is 73 meV, and so the Huang–Rhys factor is 11. That makes the band 0.57 eV wide at half its height in the cold, and 0.60 eV at 300 K. The two states' parabolas cross 2.8 eV up, which is the classical barrier to capture without light. Any error in HSE06's gap passes into these energies. Stiff modes rule the phonons' mean energy, so the Huang–Rhys factor is a lower bound. The hole is taken from its band's edge, though by this method it first traps itself in this crystal, by 0.44 eV, which would lower the zero-phonon line by as much. In our tests in GaN, this method's emission peaks were 0.15 to 0.9 eV too low.", "These further numbers aren't settled. With a calculated band mass of 2.7 free-electron masses, a hydrogen-like model would bind the electron at a charge of +1 by roughly 0.12 eV.", "Whether a charge more negative than +1 is stable isn't known, since that turns on an energy that this method can't give.", "These numbers aren't settled, and are only for information. With the Fermi level at the valence-band top, the formation energy came out at 2.42 eV or less at a charge of +1 and 7.52 eV or less at 0. A bound isn't a run's energy, but that of the next charge with a weakly bound carrier added.", "O₂ is taken as no richer than at 1000 K and 1 bar, and all else is at 0 K. With the Fermi level less than 2.67 eV above the valence-band top its energy is below zero, so it would form until it had pushed the Fermi level back.", "The size correction reaches 1.9 eV, so the energy at a charge of +4 is less sure. Each charge's spin was chosen in PBEsol, at a k-point that splits degenerate levels, so a higher one may be the true one. Only its likeliest places were calculated, so a lower one may have been missed. Only the nearest neighbours are listed, so longer bonds may be left out. In such a compound of Ti, HSE06's gap may be too wide as well as too narrow, and the levels' depths err with it. The edges' error also passes into the formation energies of charged states, and of those with a shallow or localised carrier."]}, "run_times": {"this_property": ["Our DFT code, r²SCAN single point (12 atoms, 75 k-points): 4 s on 4 vCPUs (AMD EPYC 9R45).", "Our DFT code, HSE06 single point with band energies (12 atoms, 75 k-points, bands at 6 k-points): 58 s on 16 vCPUs (AMD EPYC).", "Our DFT code, r²SCAN single point with band energies (12 atoms, 147 k-points, bands at 4 k-points): 7 s on 4 vCPUs (AMD EPYC).", "Our DFT code, r²SCAN DFPT Γ-point phonons, permittivity and Born charges with their ground state (12 atoms, 75 k-points, further k-points of its own for the field's response): 16 s on 16 vCPUs (Intel Xeon).", "pydefect, finite-size charge corrections, 13 runs: 2 to 3 s each on 4 vCPUs (AMD EPYC), summing to 27 s.", "Its runs, timed or not, include those on the perfect crystal, and any on an element, but not those behind its hull of competing phases."]}}